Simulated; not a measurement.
{"formula": "Y2MnGe2", "space_group": "C2/m", "property": "altermagnetism and spin splitting", "method": {"name": "r²SCAN", "program": "dft", "known_error": "Its classing of a given order agreed with a second analysis for all 137 antiferromagnets in our tests, so it is as sure as the calculated order and structure."}, "notes": ["In the calculated order, spins are opposed in all of the Mn–Mn pairs at 3.29 Å and in none at 4.26 Å. The real crystal's pattern can be another.", "The remaining notes are on the crystal's structure and ground state.", "r²SCAN can give a metal moments that are too large, or that the real one lacks, and can choose the wrong order."], "values": {"is_altermagnet": false, "largest_spin_moment_within_a_sphere_μB": 3.64}, "structure": {"cell": {"a": 10.973, "b": 4.257, "c": 10.195, "beta": 117.63}, "sites": [["Y", "4i", 0.0054, 0, 0.1762], ["Y", "4i", 0.1852, 0, 0.6058], ["Mn", "4i", 0.2777, 0, 0.1342], ["Ge", "4i", 0.3577, 0, 0.9309], ["Ge", "4i", 0.4824, 0, 0.6171]], "relaxed_in": "r²SCAN", "starting_structure": "a calculated one from the Open Quantum Materials Database"}, "ground_state": {"method": "r²SCAN", "program": "dft", "energy_above_hull_meV_per_atom": 0, "magnetic_order": "antiferromagnetic"}, "notes_on_the_results": {"notes": ["It isn't an altermagnet, since an inversion takes one spin's atoms to the other's, which makes the two spins' bands the same at every k-point. None of the orders that were searched is one."]}}